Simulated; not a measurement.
{"formula": "Li2EuSiO4", "space_group": "P3_121", "property": "orbital make-up of the electronic states", "method": {"name": "r²SCAN, with Löwdin's projections of the states", "program": "our DFT code", "known_error": "In our tests on 61 crystals, our DFT code and VASP agreed within 0.05 eV on a centre and 1 point on a share nine times in ten, but another choice of orbitals often changes a share by 10 to 60% of itself, and typically moves a centre by 0.1 eV, or by 0.3 for an early metal's d and 0.7 for a metal's p."}, "notes": ["Our DFT code projects the states on free atoms' orbitals, made orthogonal by Löwdin's method, and our own script averages over energy, so counts and shares are approximate.", "A shell's centre is the mean energy of the middle 80% of its filled states, over all its element's atoms, and its marks are the means around their 10% and 90% points. Its count includes its share of the bonds, so a formally empty shell has one too.", "What a shell has below the lowest energy that is counted, as in the 2s bands of N, O and F, is left out, so its count can be short.", "Energies are from the valence-band top, and states are counted down to −12 eV. A shell may have gaps between its marks, so its centre is a mean and needn't be a level. Weight in a distant band can pull a mark far out, and the centre too.", "The shares of the highest filled and the lowest empty state are means over any states that are degenerate with them. Those within 0.3 eV can differ, since a flatter band nearby can outweigh that state.", "The d shell of Eu is wide enough to take in part of the neighbours' states, so its weight in the filled states can be too high.", "These states are calculated without spin–orbit coupling, which would split Eu 4f.", "The remaining notes are on the crystal's structure and ground state.", "r²SCAN can make the volume of a compound of divalent Eu 5% too small.", "r²SCAN puts europium's filled 4f states too high, so the real gap may be much wider than r²SCAN's.", "r²SCAN can choose the wrong magnetic order, or give one to a crystal that really has none."], "caution": "Some of these results are doubtful; see the notes after them.", "values": {"filled_shells": {"Eu 5d": {"electrons_per_atom": 0.9, "centre_eV": -6.72, "lower_mark_eV": -8.8, "upper_mark_eV": -4.5}, "Eu 4f": {"electrons_per_atom": 7.0, "centre_eV": -0.1, "lower_mark_eV": -0.2, "upper_mark_eV": 0.0}, "Si 3p": {"electrons_per_atom": 0.9, "centre_eV": -8.02, "lower_mark_eV": -8.5, "upper_mark_eV": -6.9}, "O 2p": {"electrons_per_atom": 5.1, "centre_eV": -6.44, "lower_mark_eV": -8.8, "upper_mark_eV": -5.0}}, "shares_within_0.3_eV_of_the_valence_band_top_percent": {"Eu 4f": 98, "O 2p": 1, "Eu 5d": 1}, "shares_within_0.3_eV_of_the_conduction_band_bottom_percent": {"Eu 5d": 36, "O 2p": 7, "Eu 4f": 2, "Si 3p": 1, "the rest": 55}, "shares_of_the_highest_filled_state_percent": {"Eu 4f": 97, "O 2p": 2, "Eu 5d": 1, "the rest": 1}, "shares_of_the_lowest_empty_state_percent": {"Eu 5d": 32, "O 2p": 5, "Eu 4f": 1, "the rest": 62}, "other_spins_edge_below_the_valence_band_top_eV": 4.78, "other_spins_edge_above_the_conduction_band_bottom_eV": 0.41, "top_and_bottom_have_opposite_spins": false}, "structure": {"cell": {"a": 5.005, "c": 12.415}, "sites": [["Li", "6c", 0.0721, 0.4071, 0.4208], ["Eu", "3a", 0.4186, 0, "1/3"], ["Si", "3b", 0.2786, 0, "5/6"], ["O", "6c", 0.035, 0.4869, 0.0601], ["O", "6c", 0.0674, 0.7596, 0.4965]], "relaxed_in": "r²SCAN", "starting_structure": "a calculated one from the Materials Project"}, "ground_state": {"method": "r²SCAN", "program": "our DFT code", "energy_above_hull_meV_per_atom": 0, "magnetic_order": "ferromagnetic"}, "notes_on_the_results": {"notes": ["The rest of the states lies in shells that aren't named, such as most elements' outer s, or in no orbital, as between the atoms. At the conduction-band bottom it is so large that the named shells are a poor description. Most metals' empty p shells aren't projected on, so their neighbours' counts and shares take in part of that weight."]}, "run_times": {"this_property": ["Our DFT code, r²SCAN single point with density of states (24 atoms, 147 k-points, 845-point k-mesh for the density of states, spin-polarised): 85 s on 16 vCPUs (AMD EPYC)."]}}